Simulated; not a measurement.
{"formula": "C16H14F3N5O", "space_group": "P2_1", "property": "orbital make-up of the electronic states", "method": {"name": "r²SCAN+rVV10, with Löwdin's projections of the states", "program": "our DFT code", "known_error": "In our tests on 61 crystals, our DFT code and VASP agreed within 0.05 eV on a centre and 1 point on a share nine times in ten, but another choice of orbitals often changes a share by 10 to 60% of itself, and typically moves a centre by 0.1 eV, or by 0.3 for an early metal's d and 0.7 for a metal's p."}, "notes": ["Our DFT code projects the states on free atoms' orbitals, made orthogonal by Löwdin's method, and our own script averages over energy, so counts and shares are approximate.", "A shell's centre is the mean energy of the middle 80% of its filled states, over all its element's atoms, and its marks are the means around their 10% and 90% points. Its count includes its share of the bonds, so a formally empty shell has one too.", "Energies are from the valence-band top, and states are counted down to −12 eV. A shell may have gaps between its marks, so its centre is a mean and needn't be a level. Weight in a distant band can pull a mark far out, and the centre too.", "The shares of the highest filled and the lowest empty state are means over any states that are degenerate with them. Those within 0.3 eV can differ, since a flatter band nearby can outweigh that state.", "The rest of the states lies in shells that aren't named, such as most elements' outer s, or in no orbital, as between the atoms.", "The remaining notes are on the crystal's structure and ground state.", "In a crystal of molecules, the gap in r²SCAN+rVV10 was typically 35 to 45% narrower than by G₀W₀ in our tests."], "caution": "Some of these results are doubtful; see the notes after them.", "values": {"filled_shells": {"C 2p": {"electrons_per_atom": 2.7, "centre_eV": -4.98, "lower_mark_eV": -9.6, "upper_mark_eV": -0.8}, "H 1s": {"electrons_per_atom": 0.7, "centre_eV": -5.6, "lower_mark_eV": -10.2, "upper_mark_eV": -2.8}, "O 2p": {"electrons_per_atom": 4.8, "centre_eV": -3.33, "lower_mark_eV": -8.0, "upper_mark_eV": -0.6}, "N 2p": {"electrons_per_atom": 3.5, "centre_eV": -3.89, "lower_mark_eV": -9.9, "upper_mark_eV": -0.6}, "F 2p": {"electrons_per_atom": 5.3, "centre_eV": -5.82, "lower_mark_eV": -9.0, "upper_mark_eV": -2.9}}, "shares_within_0.3_eV_of_the_valence_band_top_percent": {"C 2p": 72, "N 2p": 13, "F 2p": 8, "O 2p": 4, "H 1s": 1, "the rest": 3}, "shares_within_0.3_eV_of_the_conduction_band_bottom_percent": {"C 2p": 60, "N 2p": 34, "H 1s": 1, "the rest": 5}, "shares_of_the_highest_filled_state_percent": {"C 2p": 70, "N 2p": 15, "F 2p": 8, "O 2p": 3, "H 1s": 1, "the rest": 3}, "shares_of_the_lowest_empty_state_percent": {"C 2p": 60, "N 2p": 33, "H 1s": 1, "the rest": 5}}, "structure": {"cell": {"a": 7.117, "b": 8.245, "c": 12.887, "beta": 101.24}, "sites": [["C", "2a", 0.0373, 0, 0.4941], ["C", "2a", 0.0896, 0.2028, 0.9127], ["C", "2a", 0.1036, 0.0544, 0.8647], ["C", "2a", 0.1375, 0.5866, 0.6861], ["C", "2a", 0.1612, 0.3358, 0.8677], ["C", "2a", 0.1817, 0.037, 0.7756], ["C", "2a", 0.2346, 0.8441, 0.4435], ["C", "2a", 0.246, 0.3268, 0.7794], ["C", "2a", 0.2536, 0.174, 0.7345], ["C", "2a", 0.3123, 0.4753, 0.7267], ["C", "2a", 0.332, 0.4848, 0.2493], ["C", "2a", 0.3427, 0.319, 0.3901], ["C", "2a", 0.366, 0.9655, 0.1431], ["C", "2a", 0.4075, 0.3612, 0.1977], ["C", "2a", 0.4659, 0.5734, 0.8047], ["C", "2a", 0.4549, 0.2138, 0.2484], ["H", "2a", 0.0238, 0.2156, 0.9811], ["H", "2a", 0.0483, 0.5683, 0.4606], ["H", "2a", 0.0735, 0.6289, 0.7516], ["H", "2a", 0.185, 0.9205, 0.7377], ["H", "2a", 0.1828, 0.6907, 0.6446], ["H", "2a", 0.3147, 0.1628, 0.6644], ["H", "2a", 0.2596, 0.0375, 0.0903], ["H", "2a", 0.2986, 0.602, 0.2117], ["H", "2a", 0.3478, 0.7572, 0.4437], ["H", "2a", 0.3158, 0.3006, 0.4693], ["H", "2a", 0.2967, 0.9113, 0.2032], ["H", "2a", 0.3974, 0.6232, 0.8665], ["H", "2a", 0.4163, 0.8703, 0.0963], ["H", "2a", 0.4675, 0.5082, 0.6211], ["O", "2a", 0.3866, 0.4195, 0.6393], ["N", "2a", -0.0088, 0.5029, 0.612], ["N", "2a", 0.1345, 0.902, 0.3542], ["N", "2a", 0.1811, 0.9011, 0.5324], ["N", "2a", 0.2975, 0.4634, 0.3464], ["N", "2a", 0.4198, 0.196, 0.3463], ["F", "2a", 0.0353, 0.9212, 0.9062], ["F", "2a", 0.1432, 0.4822, 0.9122], ["F", "2a", 0.4369, 0.3847, 0.0992]], "relaxed_in": "r²SCAN+rVV10", "starting_structure": "a measured one from the Crystallography Open Database"}, "ground_state": {"method": "r²SCAN+rVV10", "program": "our DFT code", "energy_above_hull_meV_per_atom": 327, "magnetic_order": "none"}, "notes_on_the_results": {"notes": ["What a shell has below the lowest energy that is counted, as in the 2s bands of N, O and F, is left out, so its count can be short. That limit may run through a band here, so the marks and centres of H 1s may depend on it.", "The remaining notes are on the crystal's structure and ground state.", "Its volume ends 8% smaller than in the measured structure from which it began. The calculation leaves out thermal and zero-point expansion."]}, "run_times": {"this_property": ["Our DFT code, r²SCAN+rVV10 single point with density of states (78 atoms, 36 k-points, 280-point k-mesh for the density of states): 3.9 min on 16 vCPUs (AMD EPYC)."]}}